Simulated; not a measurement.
{"formula": "V5S4", "space_group": "I4/m", "property": "optical response and colour of a metal", "method": {"name": "r²SCAN", "program": "dft", "known_error": "In our tests on 21 metals, its reflectance near 633 nm missed the measured one by 4 percentage points in the median, but by 19 to 28 in copper, TiN and AuAl₂, and in an earlier test by 38 in VN."}, "notes": ["The spectrum is that of independent particles, without local fields or spin–orbit coupling. The free electrons' damping isn't calculated, but taken as 0.1 eV. The transitions between bands are smeared by 0.1 eV, and their lifetimes, which would smooth peaks and dips, are left out.", "A reflectance is a flat surface's at normal incidence, and the colour is that of its mirror reflection in daylight. They and ε are means over polarisations. The film is free-standing and has that mean ε, and the sunlight is AM1.5G. The sphere is far smaller than the wavelength, and a value for a range is a mean over photon energy.", "These are the figures of the magnetic order that is given, and can change much with that order. The plasma energy and colour can be far off if the moments are false.", "The lowest plasmon is taken as the first energy at which ε₁ rises through zero with an ε₂ under 2, or under 5 if that zero is sharp. The strongest peak of energy loss can lie far higher. Over 8 eV ε₁ often grazes zero, so the plasmon can be many eV wide, and another zero could have counted. Its energy hasn't been tested against measurement.", "The remaining notes are on the crystal's structure and ground state.", "r²SCAN can give a metal moments that are too large, or that the real one lacks, and can choose the wrong order."], "values": {"unscreened_plasma_energy_of_free_electrons_eV": 1.78, "least_unscreened_plasma_energy_over_polarisations_eV": 1.1, "polarisation_of_plasmon_and_onset": "along c", "lowest_plasmon_eV": 22.32, "interband_onset_eV": null, "reflectance_percent": {"450 nm": 46, "550 nm": 47, "633 nm": 50, "650 nm": 51}, "permittivity_at_633_nm": {"ε1": 2.8, "ε2": 19}, "interband_ε2": {"0.5 eV": 27, "0.75 eV": 29, "1 eV": 24, "1.25 eV": 27, "1.5 eV": 25, "2 eV": 18, "3 eV": 14, "5 eV": 5.6}, "colour_CIELAB": {"L*": 75, "a*": 1, "b*": 1, "C*": 2}, "sunlight_absorbed_by_an_opaque_piece_percent": 49, "daylight_through_a_10_nm_film_percent": 26, "width_of_hyperbolic_range_eV": 0.0, "absorption_of_a_small_sphere_in_water_um2_per_um3": {"400 to 700 nm": 15, "700 to 1350 nm": 4.2}, "mean_interband_ε2_from_800_to_2500_nm": 26}, "structure": {"cell": {"a": 9.061, "c": 3.248}, "sites": [["V", "2a", 0, 0, 0], ["V", "8h", 0.3017, 0.3798, 0], ["S", "8h", 0.0641, 0.2697, 0]], "relaxed_in": "r²SCAN", "starting_structure": "a measured one from the Crystallography Open Database"}, "ground_state": {"method": "r²SCAN", "program": "dft", "energy_above_hull_meV_per_atom": 96, "magnetic_order": "antiferromagnetic"}, "notes_on_the_results": {"notes": ["The free electrons' plasma energy is 1.78 eV (1.1 across c and 2.7 along c). The plasmon is given for light polarised along c, where the crystal conducts best. That polarisation's ε₁ first rises through zero at 0.42 eV, but with an ε₂ of 34 that is too damped to count as a plasmon. The lowest zero that is sharp, or has little loss, is the plasmon at 22.32 eV.", "Up to 8 eV, the mean ε₂ of the transitions between bands has local peaks of 30 at 0.6 eV and 7.2 at 6.4 eV. For light polarised along c, the ε₂ of the transitions between bands is already over 1 at 0.3 eV, the lowest energy that is looked at, so no onset is given. A clear window, in which it stays under 1 just above the plasmon, is looked for only where the plasmon lies under 5 eV.", "At 633 nm, depending on the polarisation, it reflects 51% across c and 48% along c, a contrast of 4 points by the unrounded values.", "Between 0.5 and 5 eV, a small sphere of it in water absorbs with its most prominent peak at 4.48 eV, where its cross-section for each volume is 55 μm² per μm³ and ε is 0.20 + 5.9i for the polarisation that absorbs most. The sphere's plasmon needs ε₁ near −3.5 and a small ε₂.", "From 6.94 eV to 7.64 eV, ε₁ is negative for one polarisation and positive for another, and that is the widest of several such stretches. But to count as hyperbolic it has to be larger in size than ε₂ in both, and no such range is 0.05 eV wide. Within that stretch it comes nearest at 7.12 eV, where ε is 1.4 + 6.7i across c and −0.79 + 6.5i along c."]}, "run_times": {"this_property": ["r²SCAN single point with independent-particle optics (18 atoms, 324 k-points, 132 empty bands, spin-polarised): 30 min on 16 vCPUs (AMD EPYC)."]}}